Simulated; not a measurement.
{"material": "amorphous SiO₂/largely crystalline HfO₂ with an oxide layer of 75% Ga and 25% Ge", "family": "dipole layers between amorphous silica and largely crystalline hafnia", "design": {"dopant": "Ge", "codopant": "Ga", "share": 75}, "added_cations_1e14_per_cm2": {"Ga": 5.44, "Ge": 1.81}, "method": "Learned potentials made this structure. NEP89 quenched the two films, and PET-MAD relaxed them, and then, with every mass set to 25 u, melted the middle of the stack at 5000 K, held it at 3200 K for 4.5 ps, cooled it to 1400 K in 9 ps and then to 100 K, and relaxed it. r²SCAN at 500 eV (PAW, Γ point, dipole correction) then relaxed it for up to 12 steps, towards 0.12 eV/Å. Atoms tagged 0 stayed where the potentials put them, and those tagged 2 moved as one body. The undoped stacks' and crystalline oxides' values were calculated beforehand in the DFT code, with the same PAW files. A threshold shift is the vacuum step of a blank, which is the same stack with a layer of HfO₂, less this stack's.", "check_against_measurements": "This method missed its check: for six elements, differences between mean shifts were 0.32 V off, where 0.25 was allowed and predicting no change gives 0.44. That supports a large change's direction, and not its size. The other quantities are unchecked. No measured shift was compared for Ga. No measured shift was compared for Ge.", "limits": "There is no silicon channel, gate metal or fixed charge, and the layer was put at the interface by hand. The potentials have no explicit long-range electrostatics. PET-MAD's energies favour large dipoles more than r²SCAN's do, so it probably exaggerates differences between layers. The slab's free faces can set its gap. The melt's height is fixed by an assumed volume for each oxide, which the added thickness mostly repeats.", "note": "This is one small glass. Its step scatters from glass to glass by 0.6 to 1.2 V, depending on the layer, so only the mean of many is a prediction. A state's shares are as the DFT code divides it among the atoms, and another division would give other shares.", "zero_of_the_shifts": "The blank only adds HfO₂ to HfO₂, which should shift nothing, yet its vacuum step lies 0.26 ± 0.05 V from that of the stack with no layer, for an unknown cause. So the zero of these shifts is unsure by about that much, and those from the blank were mostly more negative than the measured ones.", "threshold_shift_of_all_cells_V": {"mean": 0.175, "standard_error": 0.072, "cells": 128, "mean_from_the_stack_with_no_layer": 0.44}, "r2SCAN": {"vacuum_step_hafnia_less_silica_eV": -2.565, "slab_gap_eV": 3.585, "highest_filled_state_shares": {"Si": 0.02, "O": 0.96, "Hf": 0.01, "Ge": 0.0, "Ga": 0.01}, "lowest_empty_state_shares": {"Si": 0.01, "O": 0.49, "Hf": 0.34, "Ge": 0.02, "Ga": 0.14}, "threshold_shift_V": 0.77, "largest_force_left_eV_per_angstrom": 0.074, "dopants": {"Ga": {"effective_coordination_number": 4.17, "oxygen_bond_angstrom": 1.874, "share_of_its_oxygens_on_Si": 0.21, "share_of_its_oxygens_on_Hf": 0.67}, "Ge": {"effective_coordination_number": 3.93, "oxygen_bond_angstrom": 1.777, "share_of_its_oxygens_on_Si": 0.0, "share_of_its_oxygens_on_Hf": 0.75}}, "Si_O_Si_bridges": 43, "oxygens_on_one_Si": 10, "O_O_bonds": 0}, "structure_from_the_learned_potentials": {"cell_angstrom": [10.5, 10.5, 29.0], "elements": "Si O O Si O O Si O O O O O O O O O O O Si Si O Si O O O O Si Si O O Si O O Si Si O Si O Si Si O O O O Si Si O O O O O O O Si Si O O O Si Si Si O O Si O O O Si O O O Si O O O O Hf O O O O Hf O O O O Hf O O O O O O Hf O Hf O O Hf O O O O Hf Hf Hf Hf Hf O Hf Hf Hf Hf O Hf Hf Hf O Hf O O O O Hf O Hf O O O O O O O O O O Hf O O Hf O Hf O O O Ge O O Ga O O O Ga O Ge O O O O O Ga Ga O Ga Ga", "tags": "001001101000110110010000100110111011001001111000011011011100100101110101111211211112112222121222212212221121211121221122111221112212122211222112111111111111111111111", "positions_angstrom": [[9.808, 4.388, 6.173], [6.827, 3.411, 7.967], [7.822, 6.3, 12.148], [0.954, 9.727, 6.621], [6.502, 7.398, 5.625], [4.69, 6.564, 10.203], [2.928, 4.484, 9.334], [2.878, 5.903, 8.529], [8.164, 7.285, 9.958], [0.759, 0.532, 5.635], [5.803, 4.938, 6.177], [9.678, 7.114, 7.629], [4.188, 5.916, 13.043], [4.208, 1.235, 11.671], [9.866, 4.404, 7.788], [3.315, 8.52, 9.312], [9.491, 0.934, 12.032], [4.779, 7.23, 7.462], [6.358, 0.833, 6.609], [8.436, 10.472, 11.245], [8.28, 4.0, 5.779], [10.03, 7.358, 6.065], [0.396, 3.266, 5.68], [7.738, 0.859, 7.507], [6.75, 4.779, 10.186], [0.888, 8.255, 5.939], [6.811, 3.658, 6.371], [8.003, 7.803, 12.812], [4.676, 8.996, 11.548], [4.859, 0.7, 7.325], [10.286, 4.054, 9.328], [2.599, 7.287, 11.518], [5.197, 6.879, 15.917], [3.263, 0.778, 7.759], [5.919, 3.656, 9.278], [3.148, 4.678, 10.952], [3.914, 7.117, 8.805], [10.159, 9.804, 7.643], [5.81, 1.578, 11.495], [6.037, 6.415, 6.82], [4.265, 3.652, 8.786], [10.346, 3.226, 12.924], [6.016, 2.282, 10.08], [1.418, 3.936, 9.214], [3.729, 6.09, 11.489], [0.844, 1.93, 6.486], [7.196, 6.24, 7.979], [6.655, 10.052, 5.628], [10.175, 5.834, 5.499], [1.554, 1.865, 11.439], [9.456, 5.162, 10.21], [2.39, 1.992, 7.048], [2.25, 9.939, 11.273], [2.774, 0.949, 10.936], [7.415, 8.677, 6.022], [8.577, 8.983, 11.845], [9.913, 2.745, 10.234], [3.09, 1.022, 9.344], [9.21, 0.554, 8.154], [8.287, 7.394, 8.397], [10.466, 2.199, 11.682], [6.299, 2.237, 5.764], [8.869, 8.301, 5.378], [3.217, 8.694, 10.949], [10.222, 1.77, 7.685], [7.898, 0.896, 14.893], [6.839, 0.295, 11.472], [6.497, 7.532, 16.687], [7.6, 8.695, 7.664], [8.879, 0.145, 9.684], [2.43, 9.941, 7.289], [7.996, 5.776, 10.626], [3.626, 2.662, 17.247], [9.477, 2.581, 19.093], [6.339, 5.323, 20.044], [6.272, 8.991, 23.611], [9.825, 7.043, 15.578], [5.133, 0.209, 14.464], [2.774, 8.994, 23.613], [6.339, 2.503, 18.9], [2.913, 2.809, 19.67], [9.916, 3.917, 17.426], [0.861, 5.483, 17.882], [4.518, 6.588, 21.609], [9.766, 5.364, 20.003], [9.23, 7.583, 13.874], [4.517, 2.59, 23.185], [9.77, 6.552, 23.57], [1.02, 9.313, 21.8], [2.77, 3.739, 23.622], [0.727, 10.268, 14.641], [6.268, 1.298, 23.556], [9.944, 8.865, 16.514], [2.771, 10.428, 22.08], [1.013, 1.343, 21.6], [6.272, 10.429, 22.083], [4.516, 1.338, 21.599], [4.678, 4.983, 18.179], [9.772, 10.432, 22.086], [9.772, 8.996, 23.618], [0.937, 0.318, 17.958], [4.521, 9.311, 21.794], [8.021, 1.342, 21.604], [4.522, 7.844, 23.19], [0.924, 1.66, 19.434], [8.012, 1.158, 19.387], [1.018, 2.59, 23.19], [2.709, 4.226, 18.149], [6.265, 3.739, 23.613], [0.806, 6.638, 19.498], [8.075, 6.359, 19.434], [3.614, 6.538, 14.82], [8.023, 7.845, 23.19], [7.944, 6.929, 16.282], [6.269, 5.179, 22.089], [2.769, 5.18, 22.095], [4.642, 6.558, 19.466], [9.349, 7.802, 19.142], [1.021, 7.847, 23.195], [9.768, 1.3, 23.56], [4.469, 0.268, 17.882], [2.772, 0.254, 19.937], [3.04, 9.595, 16.236], [9.77, 5.182, 22.096], [8.024, 6.591, 21.608], [2.686, 9.639, 18.249], [6.417, 7.163, 18.344], [5.319, 2.982, 15.238], [8.021, 4.065, 21.803], [8.024, 9.313, 21.797], [2.716, 5.662, 19.828], [2.771, 6.552, 23.566], [8.045, 4.781, 18.004], [2.766, 1.297, 23.551], [1.02, 4.066, 21.808], [6.274, 6.549, 23.56], [9.508, 0.397, 15.795], [9.792, 0.106, 19.98], [4.516, 4.062, 21.798], [8.019, 2.593, 23.19], [9.768, 3.742, 23.622], [4.555, 1.502, 19.42], [1.108, 3.024, 17.951], [1.016, 6.593, 21.612], [8.62, 0.26, 17.692], [3.623, 3.173, 15.551], [3.106, 4.903, 15.946], [3.479, 8.528, 14.002], [0.446, 3.374, 14.608], [6.25, 0.257, 20.005], [6.64, 8.247, 13.548], [2.21, 2.765, 14.62], [6.347, 1.711, 14.354], [10.223, 4.929, 15.568], [1.98, 9.116, 14.872], [6.361, 9.116, 16.546], [3.82, 8.097, 18.745], [1.185, 8.399, 18.745], [9.983, 2.399, 15.987], [6.287, 2.464, 12.728], [5.156, 9.237, 13.255], [10.003, 9.412, 18.358], [1.564, 7.389, 15.185], [4.915, 10.112, 16.203], [6.332, 4.218, 18.394]]}, "structure_after_r2SCAN": {"cell_angstrom": [10.5, 10.5, 29.0], "elements": "Si O O Si O O Si O O O O O O O O O O O Si Si O Si O O O O Si Si O O Si O O Si Si O Si O Si Si O O O O Si Si O O O O O O O Si Si O O O Si Si Si O O Si O O O Si O O O Si O O O O Hf O O O O Hf O O O O Hf O O O O O O Hf O Hf O O Hf O O O O Hf Hf Hf Hf Hf O Hf Hf Hf Hf O Hf Hf Hf O Hf O O O O Hf O Hf O O O O O O O O O O Hf O O Hf O Hf O O O Ge O O Ga O O O Ga O Ge O O O O O Ga Ga O Ga Ga", "tags": "001001101000110110010000100110111011001001111000011011011100100101110101111211211112112222121222212212221121211121221122111221112212122211222112111111111111111111111", "positions_angstrom": [[9.808, 4.388, 6.173], [6.827, 3.411, 7.967], [7.956, 6.264, 12.148], [0.954, 9.727, 6.621], [6.502, 7.398, 5.625], [4.733, 6.537, 10.164], [2.937, 4.485, 9.327], [2.878, 5.903, 8.529], [8.158, 7.265, 9.958], [0.759, 0.532, 5.635], [5.803, 4.938, 6.177], [9.678, 7.114, 7.629], [4.395, 5.837, 12.983], [4.328, 1.251, 11.693], [9.866, 4.404, 7.788], [3.318, 8.505, 9.343], [9.62, 0.934, 12.035], [4.779, 7.23, 7.462], [6.358, 0.833, 6.609], [8.55, 10.48, 11.26], [8.28, 4.0, 5.779], [10.03, 7.358, 6.065], [0.396, 3.266, 5.68], [7.738, 0.859, 7.507], [6.76, 4.758, 10.209], [0.888, 8.255, 5.939], [6.811, 3.658, 6.371], [8.224, 7.769, 12.761], [4.867, 8.983, 11.443], [4.859, 0.7, 7.325], [10.312, 4.045, 9.312], [2.752, 7.297, 11.606], [5.541, 6.849, 15.816], [3.263, 0.778, 7.759], [5.929, 3.642, 9.278], [3.152, 4.689, 10.947], [3.914, 7.117, 8.805], [10.159, 9.804, 7.643], [5.921, 1.603, 11.495], [6.037, 6.415, 6.82], [4.265, 3.652, 8.786], [10.568, 3.22, 12.915], [6.068, 2.248, 10.048], [1.439, 3.926, 9.192], [3.826, 6.061, 11.474], [0.844, 1.93, 6.486], [7.196, 6.24, 7.979], [6.655, 10.052, 5.628], [10.175, 5.834, 5.499], [1.67, 1.851, 11.406], [9.482, 5.145, 10.194], [2.39, 1.992, 7.048], [2.424, 9.933, 11.375], [2.902, 0.934, 10.952], [7.415, 8.677, 6.022], [8.74, 8.974, 11.791], [9.984, 2.743, 10.25], [3.159, 0.985, 9.356], [9.21, 0.554, 8.154], [8.287, 7.394, 8.397], [10.596, 2.196, 11.665], [6.299, 2.237, 5.764], [8.869, 8.301, 5.378], [3.359, 8.685, 10.976], [10.222, 1.77, 7.685], [8.211, 0.916, 14.776], [6.95, 0.3, 11.565], [6.834, 7.545, 16.551], [7.6, 8.695, 7.664], [8.895, 0.179, 9.692], [2.43, 9.941, 7.289], [8.026, 5.747, 10.613], [4.017, 2.668, 17.268], [9.828, 2.606, 18.967], [6.692, 5.36, 19.904], [6.617, 9.049, 23.463], [10.164, 7.051, 15.45], [5.449, 0.226, 14.334], [3.119, 9.052, 23.465], [6.691, 2.541, 18.749], [3.207, 2.866, 19.606], [10.26, 3.942, 17.306], [1.201, 5.527, 17.767], [4.863, 6.646, 21.46], [10.106, 5.409, 19.862], [9.512, 7.551, 13.755], [4.862, 2.649, 23.037], [10.115, 6.61, 23.422], [1.365, 9.371, 21.652], [3.115, 3.797, 23.474], [1.036, 10.257, 14.482], [6.613, 1.356, 23.408], [10.281, 8.875, 16.378], [3.116, 10.486, 21.931], [1.358, 1.401, 21.452], [6.617, 10.487, 21.935], [4.861, 1.396, 21.451], [5.01, 5.014, 18.08], [10.116, 10.49, 21.938], [10.117, 9.054, 23.469], [1.272, 0.36, 17.802], [4.866, 9.369, 21.646], [8.366, 1.4, 21.455], [4.867, 7.903, 23.041], [1.264, 1.692, 19.288], [8.34, 1.196, 19.236], [1.363, 2.648, 23.042], [3.028, 4.277, 18.086], [6.61, 3.797, 23.464], [1.138, 6.693, 19.36], [8.418, 6.392, 19.28], [3.927, 6.526, 14.753], [8.368, 7.903, 23.042], [8.293, 6.938, 16.19], [6.614, 5.237, 21.941], [3.114, 5.238, 21.947], [4.985, 6.617, 19.317], [9.688, 7.835, 19.0], [1.366, 7.905, 23.047], [10.113, 1.358, 23.412], [4.821, 0.255, 17.744], [3.126, 0.293, 19.78], [3.332, 9.671, 16.085], [10.115, 5.24, 21.948], [8.369, 6.649, 21.46], [3.015, 9.675, 18.094], [6.747, 7.199, 18.215], [5.67, 2.934, 15.264], [8.366, 4.123, 21.654], [8.369, 9.372, 21.649], [3.054, 5.72, 19.707], [3.116, 6.61, 23.418], [8.386, 4.796, 17.87], [3.111, 1.355, 23.402], [1.364, 4.124, 21.66], [6.618, 6.607, 23.412], [9.834, 0.402, 15.652], [10.129, 0.141, 19.844], [4.861, 4.12, 21.649], [8.364, 2.651, 23.042], [10.113, 3.8, 23.474], [4.871, 1.566, 19.22], [1.462, 3.055, 17.808], [1.361, 6.651, 21.464], [8.963, 0.277, 17.557], [3.971, 3.143, 15.544], [3.442, 4.875, 15.899], [3.827, 8.505, 13.932], [0.796, 3.365, 14.542], [6.584, 0.307, 19.857], [6.886, 8.24, 13.525], [2.547, 2.716, 14.631], [6.658, 1.726, 14.256], [10.579, 4.944, 15.465], [2.304, 9.117, 14.727], [6.69, 9.125, 16.398], [4.106, 8.073, 18.505], [1.506, 8.471, 18.656], [10.303, 2.399, 15.902], [6.45, 2.543, 12.668], [5.465, 9.273, 13.104], [10.339, 9.454, 18.215], [1.892, 7.395, 15.101], [5.232, 10.098, 16.053], [6.668, 4.258, 18.247]]}, "run_times": ["melt and quench of 2 cells with the learned potential PET-MAD, 64 runs (165 atoms): 2,608 to 5,691 s each on 4 vCPUs (AMD EPYC, Intel Xeon).", "r²SCAN relaxation, 128 runs (165 atoms): 103 to 816 s each on 16 vCPUs (AMD EPYC, Intel Xeon).", "HSE06 single point, 4 runs (165 atoms): 396 to 759 s each on 16 vCPUs (AMD EPYC)."]}